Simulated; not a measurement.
{"formula": "GdPtSb", "space_group": "F-43m", "property": "Mössbauer parameters", "of": {"nucleus": "121Sb"}, "method": {"name": "r²SCAN", "program": "dft", "known_error": "In our tests its isomer shifts missed 16 measured ones by 0.5 mm/s on average, and its quadrupole couplings missed 83 measured ones of various elements, three of them Sb's, by 10% in the median."}, "notes": ["The parameters are for atoms at rest. Velocities are for the γ ray of 37.13 keV.", "The hyperfine field rests on the calculated magnetic order, leaves out its orbital and dipolar parts, and isn't given as a value. At Sb in Pd₂MnSb it was 15% too large (Phys. Rev. C 13, OSTI 7362589).", "The isomer shift is against InSb, from the density at the nucleus by a straight line that is fitted to the measured shifts of 16 sites. In our tests that line put InSb itself at +0.47 mm/s, and not at zero. How well it ranks similar crystals hasn't been tested.", "The values leave out spin–orbit coupling.", "The remaining notes are on the crystal's structure and ground state.", "The ground state's two gaps alone don't show whether spin–orbit coupling has inverted the bands.", "With spin–orbit coupling a gap in r²SCAN is usually too narrow, unless the bands are inverted, so it needn't be nearer the real one than the gap without.", "r²SCAN can choose the wrong magnetic order, or give one to a crystal that really has none."], "caution": "The crystal's structure or ground state is in some doubt; see the notes after the results.", "values": {"sites": {"Sb": {"isomer_shift_mm_per_s": 1.29, "quadrupole_coupling_mm_per_s": 0, "contact_hyperfine_field_T": null}}}, "structure": {"cell": {"a": 6.629}, "sites": [["Gd", "4a", 0, 0, 0], ["Pt", "4c", 0.25, 0.25, 0.25], ["Sb", "4b", 0.5, 0.5, 0.5]], "relaxed_in": "r²SCAN", "starting_structure": "a calculated one from the Materials Project"}, "ground_state": {"method": "r²SCAN", "program": "dft", "energy_above_hull_meV_per_atom": 0, "magnetic_order": "antiferromagnetic"}, "notes_on_the_results": {"notes": ["At Sb the calculation gives a contact hyperfine field of size 7.2 T.", "By Löwdin's projections, Sb's valence shell holds 1.56 s and 3.66 p electrons. These counts move charge from anions to cations, so they compare only between sites with like neighbours, and to about 0.03 electron. In a few test crystals an s electron was worth about −19 mm/s of shift, and a p electron +1.", "The remaining notes are on the crystal's structure and ground state.", "Learned potentials relaxed some other structures of this formula and put them higher, and DFT didn't calculate them, so one may still be lower.", "Without spin–orbit coupling, a narrow gap in r²SCAN of a compound of Sb, Te, Hg or Tl can be too wide as well as too narrow."]}, "run_times": {"this_property": ["r²SCAN single point with electric field gradients (6 atoms, 256 k-points, spin-polarised): 25 s on 4 vCPUs (AMD EPYC).", "r²SCAN single point (6 atoms, 256 k-points, spin-polarised): 38 s on 4 vCPUs (AMD EPYC).", "Together these used 4.2 vCPU-minutes."]}}